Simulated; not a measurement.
{"formula": "Mn2TiGa", "space_group": "P4/mmm", "property": "core-level shift in X-ray photoemission", "of": {"line": "Ti 2p", "reference": "titanium, in space group 194"}, "method": {"name": "r²SCAN without spin–orbit coupling, with a core electron lifted to the Fermi level on one atom in a supercell of 32 atoms, and the valence electrons relaxed (ΔSCF), with collinear spins in the supercells of both the crystal and the reference. Our own script subtracts the reference crystal's result", "program": "VASP 6.6.1", "known_error": "Our only tests on magnets were ten lines of Fe, Co, Ni, NiO, Co₃Sn₂S₂, CuBi₂O₄ and VN (to which r²SCAN gives moments), of which divalent Cu's lay 1.5 eV below the measured one, and the others from 0.7 below to 0.4 above, while in ionic oxides without moments most lines were about 1 eV too high. Those tests allowed no spin in the references, or in crystals without moments."}, "notes": ["A positive shift is a higher binding energy than the reference's. The initial-state part is from the level's depth in the ground state, and the screening part is positive where the hole is screened less well than in the reference. Satellites, vibrations and surfaces are left out.", "The reference was calculated at its measured structure.", "The remaining notes are on the crystal's structure and ground state.", "r²SCAN can give a metal moments that are too large, or that the real one lacks, and can choose the wrong order."], "values": {"binding_energy_from_the_fermi_level_eV": 453.47, "binding_energy_shift_eV": -0.33, "initial_state_part_eV": -0.74, "screening_part_eV": 0.41, "counted_from": "the Fermi level", "reference_counted_from": "the Fermi level"}, "structure": {"cell": {"a": 4.046, "c": 3.321}, "sites": [["Mn", "2e", 0, 0.5, 0.5], ["Ti", "1a", 0, 0, 0], ["Ga", "1c", 0.5, 0.5, 0]], "relaxed_in": "r²SCAN", "starting_structure": "a calculated one from the Open Quantum Materials Database"}, "ground_state": {"method": "r²SCAN", "program": "our DFT code", "energy_above_hull_meV_per_atom": 10, "magnetic_order": "ferrimagnetic"}, "notes_on_the_results": {"notes": ["The spins were started in the crystal's ferrimagnetic order. The calculated moment on Ti, if it is real, would split the line into a multiplet. That is left out, since the level is averaged over both spins, so a spectrum's tallest peak may lie elsewhere. The hole changes its atom's valence moment from 1.1 to 2.1 μB. A real line then has satellites, and this is the energy of its best screened part.", "In the reference, the hole changes its atom's moment from 0.0 to 2.2 μB, which is part of the screening there.", "The level's depth is from the crystal's own cell, and the screening part from two runs of the supercell with the same settings, with the hole and without. There the hole's atom is a species of its own, and the others may have softer PAW files. In the reference, the hole's atom was started with 2 μB, which lasts only with the hole, and the energy with the hole was minimised directly, since mixing can lose that moment. A moment can lower a hole's energy by tenths of an eV, so this shift shouldn't be set beside one that was calculated without spin. No other start or filling of the orbitals was tried. With the hole, the reference's other atoms take moments of up to 0.4 μB, so its energy may depend somewhat on the supercell's size."]}, "run_times": {"this_property": ["VASP, r²SCAN ground state with its core levels, 2 runs: 37 s (2 atoms, 6,776 k-points) and 5.0 min (4 atoms, 3,744 k-points, spin-polarised) on 16 vCPUs (AMD EPYC).", "VASP, r²SCAN ΔSCF core-level binding energy from a ground state and a core-hole run, 2 runs (spin-polarised): 11 min (32 atoms, 75 k-points) and 47 min (36 atoms, 4×4×4 k-mesh) on 16 vCPUs.", "Together these used 17 vCPU-hours.", "Its runs, timed or not, include those on its reference."]}}